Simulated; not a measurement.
{"formula": "Sr3InN", "space_group": "Pm-3m", "property": "plasma frequency and Fermi velocity", "method": {"name": "r²SCAN+rVV10", "program": "The DFT code and BoltzTraP2 26.3.1", "known_error": "In our tests on 28 metals, its plasma frequencies missed the measured ones by 13% in the median and were mostly too high, most of all in the magnets Fe and FeSn, at 1.7 and 2.6 times the measured."}, "notes": ["BoltzTraP2 interpolated the bands from 192 irreducible k-points. The sums over the Fermi surface are at 300 K, without spin–orbit coupling, averaged over magnetic domains. The plasma frequency is Drude's, unscreened. All electrons are taken to have one mean free path λ, which isn't calculated. Correlations that make electrons heavier are left out.", "These are the figures of the magnetic order that is given, and can change much with that order.", "The remaining notes are on the crystal's structure and ground state.", "r²SCAN+rVV10 can give a metal moments that are too large, or that the real one lacks, and can choose the wrong order."], "caution": "The crystal's structure or ground state is in some doubt; see the notes after the results.", "values": {"plasma_frequency_eV": 1.97, "rms_fermi_velocity_1e5_m_per_s": 2.79, "resistivity_times_mean_free_path_1e-16_ohm_m2": 38.1}, "structure": {"cell": {"a": 5.256}, "sites": [["Sr", "3c", 0, 0.5, 0.5], ["In", "1a", 0, 0, 0], ["N", "1b", 0.5, 0.5, 0.5]], "relaxed_in": "r²SCAN+rVV10", "starting_structure": "a calculated one from the Alexandria database"}, "ground_state": {"method": "r²SCAN+rVV10", "program": "dft", "energy_above_hull_meV_per_atom": 52, "magnetic_order": "antiferromagnetic"}, "notes_on_the_results": {"notes": ["On their own k-mesh, these sums have 0.55 states per eV and atom at the Fermi level.", "The remaining notes are on the crystal's structure and ground state.", "In its magnetic order, a distortion strains the crystal by up to 1.2%, which is averaged out in the structure that is given."]}, "run_times": {"this_property": ["r²SCAN+rVV10 single point with band energies, 5 runs (10 atoms, 294 k-points, spin-polarised): from 12 s (bands at 40 k-points) to 37 s (bands at 320 k-points) on 16 vCPUs, summing to 1.8 min.", "BoltzTraP2, band interpolation and Boltzmann transport, 3 runs (10 atoms, 16 bands): from 5 s (40 irreducible k-points) to 7 s (192 irreducible k-points) on 4 vCPUs (AMD EPYC), summing to 18 s.", "Together these used 30 vCPU-minutes."]}}